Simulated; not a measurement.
{"formula": "BaRh2Si2", "space_group": "Fddd", "property": "relaxed structure and formation energy", "method": {"name": "r²SCAN", "program": "dft", "known_error": "On alloys and other crystals with few anions or none in our tests, it missed measured formation enthalpies by 0.05 eV per atom and volumes by 1.5% on average. Its competing phases and elements may have used any of our builds. Put on one zero, their energies agreed within 0.13 meV per atom in nine of ten, but about one magnetic run in fifty ended in another state."}, "notes": ["A learned potential took the relaxation's first steps, and DFT finished it. No distortion of lower symmetry was looked for, except any that an order of spins or orbitals brings, so the crystal may be unstable against one.", "The hull is built from a list of measured and predicted phases of these elements, in the same method. Most of those were relaxed by a learned potential and then loosely by DFT, which in a few left the potential's cell as it was.", "In our tests the cohesive energies of 22 transition metals missed by 0.4 eV per atom on average, and a compound carries its elements' errors in proportion.", "The states at the Fermi level are averaged over about 0.1 eV.", "The formation energy is relative to bcc Ba, fcc Rh and diamond Si."], "values": {"formation_energy_eV_per_atom": -0.902, "energy_above_hull_meV_per_atom": 57, "cohesive_energy_eV_per_atom": 5.35, "band_gap_eV": 0.0, "states_at_fermi_level_per_eV_per_atom": 0.55, "unenhanced_sommerfeld_coefficient_mJ_per_K2_per_mol_of_atoms": 1.31, "density_g_per_cm3": 6.42, "volume_Å3_per_atom": 20.65, "magnetic_order": "none", "dimensions_of_bonding": 3, "is_polar": false, "nearest_neighbours_Å": {"Rh–Si": 2.34, "Ba–Si": 3.45}, "neighbours": {"Ba": "10 Si (4 at 3.45, 2 at 3.47 and 4 at 3.80 Å) and 8 Rh (4 at 3.46 and 4 at 3.63 Å)", "Rh": "4 Si (2 at 2.34 and 2 at 2.37 Å), 3 Rh (1 at 2.95 and 2 at 3.14 Å) and 4 Ba (2 at 3.46 and 2 at 3.63 Å)", "Si": "4 Rh (2 at 2.34 and 2 at 2.37 Å), 5 Ba (2 at 3.45, 1 at 3.47 and 2 at 3.80 Å) and 5 Si (2 at 3.52, 2 at 3.69 and 1 at 3.72 Å)"}, "lowest_mixture_of_other_formulas": [{"formula": "BaRhSi", "space_group": "P4/nmm", "share_of_atoms": 0.6, "formation_energy_eV_per_atom": -0.849, "structure_is_from": "OQMD"}, {"formula": "RhSi", "space_group": "Pnma", "share_of_atoms": 0.4, "formation_energy_eV_per_atom": -0.846, "structure_is_from": "the Materials Project"}], "energy_above_that_mixture_meV_per_atom": -54}, "structure": {"origin_choice": 2, "cell": {"a": 6.633, "b": 10.661, "c": 11.68}, "sites": [["Ba", "8a", 0.125, 0.125, 0.125], ["Rh", "16g", 0.125, 0.125, 0.4989], ["Si", "16f", 0.125, 0.4507, 0.125]], "relaxed_in": "r²SCAN", "before_relaxation": {"source": "a calculated one from the Alexandria database", "space_group": "Fddd", "origin_choice": 2, "cell": {"a": 6.611, "b": 10.681, "c": 11.879}, "sites": [["Ba", "8a", 0.125, 0.125, 0.125], ["Rh", "16g", 0.125, 0.125, 0.5005], ["Si", "16f", 0.125, 0.449, 0.125]]}}, "notes_on_the_results": {"notes": ["The crystal lies 57 meV per atom above another structure of this formula, one from the Materials Project in space group P2_1/c. That structure has a formation energy of −0.959 eV per atom and 20.4 Å³ per atom, and is listed with 20 atoms in its primitive cell. On its own mesh of k-points, that structure's gap is zero in r²SCAN. The Materials Project or the COD lists a sample in that space group.", "No lower state came from starting with parallel or opposed spins."]}, "run_times": {"relaxation_and_ground_state": ["The learned potential PET-MAD, first guess at the structure, which DFT may not use (10 atoms): 16 s on 4 vCPUs (AMD EPYC).", "r²SCAN single point, 9 runs (10 atoms): from 13 s (192 k-points, light settings) to 36 s (189 k-points, spin-polarised, light settings) on 4 vCPUs (Intel Xeon), summing to 3.6 min.", "r²SCAN single point, 3 runs (spin-polarised, light settings): from 6 s to 17 s (both of those: 20 atoms, 96 k-points) on 16 vCPUs, summing to 38 s.", "r²SCAN relaxation, 2 runs (10 atoms): 6 s (180 k-points, 6 steps) and 17 s (8×8×8 k-mesh, 5 steps) on 16 vCPUs.", "r²SCAN single point with band energies (10 atoms, 240 k-points, bands at 223 k-points): 7 s on 16 vCPUs (AMD EPYC).", "Together these used 34 vCPU-minutes."]}}